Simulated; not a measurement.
{"formula": "CsNaHfS3", "space_group": "Cmcm", "property": "orbital make-up of the electronic states", "method": {"name": "r²SCAN+rVV10, with Löwdin's projections of the states", "program": "our DFT code", "known_error": "In our tests on 61 crystals, our DFT code and VASP agreed within 0.05 eV on a centre and 1 point on a share nine times in ten, but another choice of orbitals often changes a share by 10 to 60% of itself, and typically moves a centre by 0.1 eV, or by 0.3 for an early metal's d and 0.7 for a metal's p."}, "notes": ["Our DFT code projects the states on free atoms' orbitals, made orthogonal by Löwdin's method, and our own script averages over energy, so counts and shares are approximate.", "A shell's centre is the mean energy of the middle 80% of its filled states, over all its element's atoms, and its marks are the means around their 10% and 90% points. Its count includes its share of the bonds, so a formally empty shell has one too.", "Energies are from the valence-band top, and states are counted down to −17 eV. A shell may have gaps between its marks, so its centre is a mean and needn't be a level. Weight in a distant band can pull a mark far out, and the centre too.", "The shares of the highest filled and the lowest empty state are means over any states that are degenerate with them. Those within 0.3 eV can differ, since a flatter band nearby can outweigh that state.", "The rest of the states lies in shells that aren't named, such as most elements' outer s, or in no orbital, as between the atoms. Most metals' empty p shells aren't projected on, so their neighbours' counts and shares take in part of that weight.", "The empty d shell of Cs isn't projected on, so the other atoms' shares take in part of that weight.", "These states are calculated without spin–orbit coupling, which would split Cs 5p and Hf 5d.", "The remaining notes are on the crystal's structure and ground state.", "The gap in r²SCAN+rVV10 is typically 20 to 30% too narrow, by our tests."], "values": {"filled_shells": {"Cs 5p": {"electrons_per_atom": 6.0, "centre_eV": -7.49, "lower_mark_eV": -7.6, "upper_mark_eV": -7.3}, "Hf 5d": {"electrons_per_atom": 2.7, "centre_eV": null, "lower_mark_eV": null, "upper_mark_eV": -1.1}, "S 3p": {"electrons_per_atom": 4.9, "centre_eV": -1.59, "lower_mark_eV": -3.1, "upper_mark_eV": -0.4}}, "shares_within_0.3_eV_of_the_valence_band_top_percent": {"S 3p": 97, "Hf 5d": 1, "the rest": 3}, "shares_within_0.3_eV_of_the_conduction_band_bottom_percent": {"Hf 5d": 77, "S 3p": 9, "the rest": 15}, "shares_of_the_highest_filled_state_percent": {"S 3p": 97, "the rest": 3}, "shares_of_the_lowest_empty_state_percent": {"Hf 5d": 78, "S 3p": 5, "the rest": 17}}, "structure": {"cell": {"a": 7.272, "b": 13.279, "c": 6.972}, "sites": [["Cs", "4c", 0, 0.2364, 0.25], ["Na", "4c", 0, 0.9291, 0.25], ["Hf", "4c", 0, 0.552, 0.25], ["S", "4c", 0, 0.7265, 0.25], ["S", "8e", 0.2689, 0, 0]], "relaxed_in": "r²SCAN+rVV10", "starting_structure": "a calculated one, made by putting other elements into a structure from the Materials Project or the Crystallography Open Database and relaxing it with the learned potential PET-OMat"}, "ground_state": {"method": "r²SCAN+rVV10", "program": "our DFT code", "energy_above_hull_meV_per_atom": 40, "magnetic_order": "none"}, "notes_on_the_results": {"notes": ["Part of Hf 5d lies far down, among the s bands, which pull its lower mark down to −10.4 eV, and can pull its centre too, which comes out at −2.87 eV, so neither is given as a value.", "The highest energy at which Cs 5p holds most of the states is −7.31 eV, and the next band begins 3.30 eV above that."]}, "run_times": {"this_property": ["Our DFT code, r²SCAN+rVV10 single point with density of states (12 atoms, 4×4×4 k-mesh, 648-point k-mesh for the density of states): 48 s on 16 vCPUs (Intel Xeon)."]}}